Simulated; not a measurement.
{"formula": "CsRb3Br4", "space_group": "Cmmm", "property": "spin–orbit splittings at the band edges", "method": {"name": "r²SCAN with spin–orbit coupling", "program": "dft", "known_error": "In our tests on 11 semiconductors with no atom heavier than tellurium, r²SCAN's split-off energies were typically 5% under the measured ones (in Carrier and Wei, arXiv:cond-mat/0403409), while its gaps are usually too narrow, and its spin splittings have had only one test against measurement (Sakano et al., arXiv:1205.3005)."}, "notes": ["The bands, and so the gap, were made self-consistent with spin–orbit coupling, with no atom moved.", "The crystal has an inversion, which with time reversal keeps every level twofold, so no band's spins are split.", "The remaining notes are on the crystal's structure and ground state.", "The gap of a halide in r²SCAN+rVV10 is typically 25 to 35% too narrow, by our tests."], "caution": "Some of these results are doubtful; see the notes after them.", "structure": {"cell": {"a": 9.838, "b": 13.892, "c": 4.904}, "sites": [["Cs", "2a", 0, 0, 0], ["Rb", "2b", 0.5, 0, 0], ["Rb", "4f", 0.25, 0.25, 0.5], ["Br", "4h", 0.2608, 0, 0.5], ["Br", "4i", 0, 0.2553, 0]], "relaxed_in": "r²SCAN+rVV10", "starting_structure": "a calculated one from the Alexandria database"}, "values": {"r²SCAN_gap_without_the_coupling_eV": 4.94, "r²SCAN_gap_with_the_coupling_eV": 4.78, "valence_top_at": "Γ", "conduction_bottom_at": "Γ", "valence_spin_splitting_meV": 0, "valence_spin_splitting_coefficient_α_eV_Å": 0, "conduction_spin_splitting_meV": 0, "conduction_spin_splitting_coefficient_α_eV_Å": 0}, "ground_state": {"method": "r²SCAN+rVV10", "program": "dft", "energy_above_hull_meV_per_atom": 18, "magnetic_order": "none"}, "notes_on_the_results": {"notes": ["Without the coupling, the valence edge at Γ has three levels within 17 meV. With it, the second pair of levels there lies 18 meV lower than the first, and the third 159 meV lower. The closest fit to one threefold level has a split-off energy of 149 meV. That doesn't count as a value, since without the coupling another level lies only 143 meV beyond them, and may be among those pairs.", "Without the coupling, the conduction edge isn't a threefold level that lies clear of the other bands, so it gets no split-off energy."]}, "run_times": {"this_property": ["r²SCAN single point, 2 runs (8 atoms): 4 s (32 k-points) and 9 s (120 k-points) on 4 vCPUs (AMD EPYC).", "r²SCAN single point with band energies, 2 runs (8 atoms, 32 k-points): 4 s (bands at 4 k-points) and 10 s (bands at 45 k-points) on 4 vCPUs.", "r²SCAN+SOC single point with band energies (8 atoms, 32 k-points, with a search for the band edges over many further k-points): 12 s on 16 vCPUs (Intel Xeon).", "Together these used 5.0 vCPU-minutes."]}}